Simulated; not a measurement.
{"formula": "MgGaF6", "space_group": "Fm-3m", "property": "magnetic ground state among collinear orders", "method": {"name": "r²SCAN", "program": "dft", "known_error": "On oxides and halides that come out as metals without a U in our tests, it told rightly whether a magnet has a net moment or is an antiferromagnet in 25 of 44, and gave moments to 32 of 38 that have no magnetic order. Its competing phases and elements may have used any of our builds. Put on one zero, their energies agreed within 0.13 meV per atom in nine of ten, but about one magnetic run in fifty ended in another state."}, "notes": ["The moments are spins alone, and a site's is that within a sphere whose radius is about 0.4 of its atom's shortest bond.", "r²SCAN can give a metal moments that are too large, or that the real one lacks, and can choose the wrong order."], "caution": "Some of these results are doubtful; see the notes after them.", "values": {"magnetic_order": "ferromagnetic", "kind_of_order_is_decided_in_this_method": true, "net_moment_μB_per_formula_unit": 1.0, "magnetisation_T": 0.1, "site_moments_μB": {"F": 0.16}, "spin_polarisation_at_fermi_level_percent": -100, "whole_band_gap_of_the_insulating_spin_eV": 7.91, "list_of_orders": [{"order": "parallel spins", "energy_meV_per_magnetic_atom": 0}, {"order": "parallel spins (0.2 μB on only 1/3 of the F)", "energy_meV_per_magnetic_atom": 5.0}, {"order": "no moments", "energy_meV_per_magnetic_atom": 12.3}]}, "structure": {"cell": {"a": 7.678}, "sites": [["Mg", "4a", 0, 0, 0], ["Ga", "4b", 0.5, 0.5, 0.5], ["F", "24e", 0.2556, 0, 0]], "relaxed_in": "r²SCAN", "starting_structure": "a calculated one from the Alexandria database"}, "ground_state": {"method": "r²SCAN", "program": "dft", "energy_above_hull_meV_per_atom": 138}, "notes_on_the_results": {"notes": ["By their coarse meshes of k-points, the list's energies can be several meV off.", "The polarisation is averaged over about 0.1 eV, and is negative since it favours the minority spin.", "This is the lowest state found from eight collinear starts. The list's distances and energies, per F, are from rougher runs with fewer k-points, on the structure relaxed from parallel spins. With the full k-points, and relaxed only where that promised a gain, the best other state lies 12.5 meV per F higher.", "It is a half-metal, with its gap in the majority spin. The crystal's carriers and moments are those of holes in its anions' p bands. A functional without exact exchange spreads such holes too far, and so can a hybrid on the same symmetric structure. A real crystal would probably trap them, on single anions or in bonds between two, and not be a magnetic metal."]}}